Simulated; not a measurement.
{"formula": "NdRuSi2", "space_group": "P2_1/m", "property": "optical response and colour of a metal", "method": {"name": "r²SCAN", "program": "our DFT code", "known_error": "In our tests on 21 metals, its reflectance near 633 nm missed the measured one by 4 percentage points in the median, but by 19 to 28 in copper, TiN and AuAl₂, and in an earlier test by 38 in VN."}, "notes": ["The spectrum is that of independent particles, without local fields or spin–orbit coupling. The free electrons' damping isn't calculated, but taken as 0.1 eV. The transitions between bands are smeared by 0.1 eV, and their lifetimes, which would smooth peaks and dips, are left out.", "A reflectance is a flat surface's at normal incidence, and the colour is that of its mirror reflection in daylight. They and ε are means over polarisations. The film is free-standing and has that mean ε, and the sunlight is AM1.5G. The sphere is far smaller than the wavelength, and a value for a range is a mean over photon energy. The dip is the lowest clear local minimum from 390 to 750 nm, and its place is only rough.", "The 4f electrons of Nd are held in the core, so every transition from or to them is missing.", "The lowest plasmon is taken as the first energy at which ε₁ rises through zero with an ε₂ under 2, or under 5 if that zero is sharp. The strongest peak of energy loss can lie far higher. Over 8 eV ε₁ often grazes zero, so the plasmon can be many eV wide, and another zero could have counted. Its energy hasn't been tested against measurement.", "The remaining notes are on the crystal's structure and ground state.", "Nd is calculated as trivalent, with its 4f electrons held in the core, so their moment and levels are left out. Its PAW file is pslibrary's, regenerated with an added f projector that was set by agreement with VASP."], "caution": "The crystal's structure or ground state is in some doubt; see the notes after the results.", "structure": {"cell": {"a": 4.474, "b": 4.083, "c": 8.28, "beta": 102.24}, "sites": [["Nd", "2e", 0.0895, 0.25, 0.2016], ["Ru", "2e", 0.3812, 0.25, 0.6121], ["Si", "2e", 0.4628, 0.25, 0.9076], ["Si", "2e", 0.8317, 0.25, 0.5069]], "relaxed_in": "r²SCAN", "starting_structure": "a measured one from the Crystallography Open Database"}, "values": {"unscreened_plasma_energy_of_free_electrons_eV": 3.68, "least_unscreened_plasma_energy_over_polarisations_eV": 2.93, "polarisation_of_plasmon_and_onset": "in the direction in which the crystal conducts best", "lowest_plasmon_eV": 17.02, "interband_onset_eV": null, "reflectance_percent": {"450 nm": 41, "550 nm": 44, "633 nm": 42, "650 nm": 42}, "permittivity_at_633_nm": {"ε1": 6.4, "ε2": 14}, "dip_in_reflectance": {"wavelength_nm": 460, "reflectance_percent": 40}, "interband_ε2": {"0.5 eV": 34, "0.75 eV": 29, "1 eV": 17, "1.25 eV": 17, "1.5 eV": 16, "2 eV": 13, "3 eV": 14, "5 eV": 9.6}, "colour_CIELAB": {"L*": 72, "a*": -3, "b*": 2, "C*": 3}, "sunlight_absorbed_by_an_opaque_piece_percent": 52, "daylight_through_a_10_nm_film_percent": 30, "width_of_hyperbolic_range_eV": 0.0, "absorption_of_a_small_sphere_in_water_um2_per_um3": {"400 to 700 nm": 13, "700 to 1350 nm": 6.9}, "mean_interband_ε2_from_800_to_2500_nm": 22}, "ground_state": {"method": "r²SCAN", "program": "our DFT code", "energy_above_hull_meV_per_atom": 0, "magnetic_order_without_4f_moments": "none"}, "notes_on_the_results": {"notes": ["The free electrons' plasma energy is 3.68 eV (4.1 along b, 3.9 nearly perpendicular to the bc plane and 2.9 at 8° from c). The plasmon is given for light polarised in the direction in which the crystal conducts best. That polarisation's ε₁ first rises through zero at 1.01 eV, but with an ε₂ of 19 that is too damped to count as a plasmon. The lowest zero that is sharp, or has little loss, is the plasmon at 17.02 eV.", "For light polarised in the direction in which the crystal conducts best, the ε₂ of the transitions between bands is already over 1 at 0.3 eV, the lowest energy that is looked at, so no onset is given. A clear window, in which it stays under 1 just above the plasmon, is looked for only where the plasmon lies under 5 eV.", "At 633 nm, depending on the polarisation, the reflectance runs from 40 to 45%, a contrast of 5 points.", "The absorption of a small sphere of it in water has no strong, clear peak between 0.5 and 5 eV, but rises to 49 μm² per μm³ by 5 eV. The sphere's plasmon needs ε₁ near −3.5 and a small ε₂.", "From 4.31 eV to 6.42 eV, ε₁ is negative for one polarisation and positive for another, and that is the widest of several such stretches. But to count as hyperbolic it has to be larger in size than ε₂ in both, and no such range is 0.05 eV wide. Within that stretch it comes nearest at 5.29 eV, where ε is −1.6 + 9.3i nearly perpendicular to the ab plane and 1.7 + 9.9i at 5° from a.", "The remaining notes are on the crystal's structure and ground state.", "Learned potentials relaxed some other structures of this formula and put them higher, and DFT didn't calculate them, so one may still be lower."]}, "run_times": {"this_property": ["Our DFT code, r²SCAN single point with independent-particle optics (8 atoms, 450 k-points, 64 empty bands): 23 min on 4 vCPUs (AMD EPYC)."]}}